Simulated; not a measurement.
{"formula": "LaScNi2Al4", "space_group": "Amm2", "property": "optical response and colour of a metal", "method": {"name": "r²SCAN", "program": "dft", "known_error": "In our tests on 21 metals, its reflectance near 633 nm missed the measured one by 4 percentage points in the median, but by 19 to 28 in copper, TiN and AuAl₂, and in an earlier test by 38 in VN."}, "notes": ["The spectrum is that of independent particles, without local fields or spin–orbit coupling. The free electrons' damping isn't calculated, but taken as 0.1 eV. The transitions between bands are smeared by 0.1 eV, and their lifetimes, which would smooth peaks and dips, are left out.", "A reflectance is a flat surface's at normal incidence, and the colour is that of its mirror reflection in daylight. They and ε are means over polarisations. The film is free-standing and has that mean ε, and the sunlight is AM1.5G. The sphere is far smaller than the wavelength, and a value for a range is a mean over photon energy.", "r²SCAN misplaces the f levels of La, so the transitions from or to them are unreliable.", "The lowest plasmon is taken as the first energy at which ε₁ rises through zero with an ε₂ under 2, or under 5 if that zero is sharp. The strongest peak of energy loss can lie far higher. Over 8 eV ε₁ often grazes zero, so the plasmon can be many eV wide, and another zero could have counted. Its energy hasn't been tested against measurement."], "values": {"unscreened_plasma_energy_of_free_electrons_eV": 3.36, "least_unscreened_plasma_energy_over_polarisations_eV": 2.62, "polarisation_of_plasmon_and_onset": "along b", "lowest_plasmon_eV": 14.37, "interband_onset_eV": null, "reflectance_percent": {"450 nm": 51, "550 nm": 53, "633 nm": 55, "650 nm": 55}, "permittivity_at_633_nm": {"ε1": 0.68, "ε2": 21}, "interband_ε2": {"0.5 eV": 50, "0.75 eV": 22, "1 eV": 34, "1.25 eV": 30, "1.5 eV": 27, "2 eV": 21, "3 eV": 14, "5 eV": 9.6}, "colour_CIELAB": {"L*": 78, "a*": 0, "b*": 2, "C*": 2}, "sunlight_absorbed_by_an_opaque_piece_percent": 44, "daylight_through_a_10_nm_film_percent": 23, "width_of_hyperbolic_range_eV": 0.0, "absorption_of_a_small_sphere_in_water_um2_per_um3": {"400 to 700 nm": 15, "700 to 1350 nm": 4.8}, "mean_interband_ε2_from_800_to_2500_nm": 30}, "structure": {"cell": {"a": 6.927, "b": 4.058, "c": 10.14}, "sites": [["La", "2a", 0, 0, 0], ["Sc", "2b", 0.5, 0, 0.1143], ["Ni", "2a", 0, 0, 0.2761], ["Ni", "2b", 0.5, 0, 0.8461], ["Al", "4c", 0.2081, 0, 0.7164], ["Al", "4c", 0.3135, 0, 0.3928]], "relaxed_in": "r²SCAN", "starting_structure": "a calculated one from the Open Quantum Materials Database"}, "ground_state": {"method": "r²SCAN", "program": "dft", "energy_above_hull_meV_per_atom": 71, "magnetic_order": "none"}, "notes_on_the_results": {"notes": ["The free electrons' plasma energy is 3.36 eV (2.6 along a, 3.9 along b and 3.5 along c). The plasmon is given for light polarised along b, where the crystal conducts best. That polarisation's ε₁ first rises through zero at 0.84 eV, but with an ε₂ of 29 that is too damped to count as a plasmon. The lowest zero that is sharp, or has little loss, is the plasmon at 14.37 eV.", "Up to 8 eV, the mean ε₂ of the transitions between bands has a local peak of 35 at 1.0 eV. For light polarised along b, the ε₂ of the transitions between bands is already over 1 at 0.3 eV, the lowest energy that is looked at, so no onset is given. A clear window, in which it stays under 1 just above the plasmon, is looked for only where the plasmon lies under 5 eV.", "At 633 nm, by axis, ε is 2.5 + 24i along a, −3.9 + 18i along b and 3.5 + 21i along c. Depending on the polarisation, it reflects 55% along a, 56% along b and 52% along c, a contrast of 4 points.", "The absorption of a small sphere of it in water has no strong, clear peak between 0.5 and 5 eV, but rises to 54 μm² per μm³ by 5 eV. The sphere's plasmon needs ε₁ near −3.5 and a small ε₂.", "From 1.46 eV to 2.35 eV, ε₁ is negative for one polarisation and positive for another, and that is the widest of several such stretches. But to count as hyperbolic it has to be larger in size than ε₂ in both, and no such range is 0.05 eV wide. Within that stretch it comes nearest at 1.61 eV, where ε is 4.8 + 25i along a, −5.4 + 28i along b and 0.83 + 25i along c."]}, "run_times": {"this_property": ["r²SCAN single point with independent-particle optics (8 atoms, 480 k-points, 240-point k-mesh for the optics, 106 bands, k·p interpolation between the k-points): 88 s on 4 vCPUs (AMD EPYC)."]}}